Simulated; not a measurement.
{"formula": "CsReCl4", "space_group": "Ama2", "property": "electric field gradients and quadrupole couplings", "method": {"name": "r²SCAN+rVV10", "program": "dft", "known_error": "In our tests on 74 crystals, 83 quadrupole couplings of various elements lay typically 10% from the measured ones, and within 25% four times in five, though small ones can be far off."}, "notes": ["The gradients are for atoms at rest. Vzz is the tensor's principal value of largest size. A coupling is the size of eQVzz/h, for the isotope's tabulated quadrupole moment Q (Stone, IAEA, INDC(NDS)-0833, 2021). A site's number counts its element's sites in the structure's order. The gradients are calculated with harder PAW data than usual, which can change the gradients at elements other than Re by about a tenth.", "Spin–orbit coupling is left out, which can move the gradients at and beside Re. In our tests it moved some heavy elements' by next to nothing, and Bi's in Bi₂Se₃ by over half.", "The remaining notes are on the crystal's structure and ground state.", "The gap of a halide in r²SCAN+rVV10 is typically 25 to 35% too narrow, by our tests."], "structure": {"cell": {"a": 10.626, "b": 13.995, "c": 13.96}, "sites": [["Cs", "4a", 0, 0, 0], ["Cs", "4b", 0.25, 0.0925, 0.3946], ["Cs", "4b", 0.25, 0.3204, 0.1239], ["Re", "4b", 0.25, 0.1421, 0.7787], ["Re", "8c", 0.1354, 0.2849, 0.731], ["Cl", "4b", 0.25, 0.0614, 0.6343], ["Cl", "4b", 0.25, 0.1626, 0.9434], ["Cl", "4b", 0.25, 0.4262, 0.6839], ["Cl", "4b", 0.25, 0.4663, 0.3383], ["Cl", "8c", 0.0227, 0.1426, 0.7791], ["Cl", "8c", 0.0749, 0.1304, 0.2005], ["Cl", "8c", 0.0983, 0.3527, 0.881], ["Cl", "8c", 0.0992, 0.2484, 0.5714]], "relaxed_in": "r²SCAN+rVV10", "starting_structure": "a calculated one from the Materials Project"}, "values": {"sites": {"Cs1": {"Vzz_1e21_V_per_m2": 3.77, "asymmetry": 0.41, "isotope": "133Cs", "quadrupole_coupling_size_MHz": 0.313, "highest_NQR_line_MHz": 0.066}, "Cs2": {"Vzz_1e21_V_per_m2": -7.56, "asymmetry": 0.76, "isotope": "133Cs", "quadrupole_coupling_size_MHz": 0.627, "highest_NQR_line_MHz": 0.126}, "Cs3": {"Vzz_1e21_V_per_m2": -6.6, "asymmetry": 0.11, "isotope": "133Cs", "quadrupole_coupling_size_MHz": 0.547, "highest_NQR_line_MHz": 0.117}, "Re1": {"Vzz_1e21_V_per_m2": 11.9, "asymmetry": 0.31, "Vzz_axis": "along a (towards a neighbouring Cl)", "isotope": "187Re", "quadrupole_coupling_size_MHz": 560, "highest_NQR_line_MHz": 165}, "Re2": {"Vzz_1e21_V_per_m2": 12.8, "asymmetry": 0.16, "Vzz_axis": "towards a neighbouring Cl", "isotope": "187Re", "quadrupole_coupling_size_MHz": 602, "highest_NQR_line_MHz": 180}, "Cl1": {"Vzz_1e21_V_per_m2": 16.2, "asymmetry": 0.28, "isotope": "35Cl", "quadrupole_coupling_size_MHz": 31.9, "highest_NQR_line_MHz": 16.2}, "Cl2": {"Vzz_1e21_V_per_m2": 16.1, "asymmetry": 0.27, "isotope": "35Cl", "quadrupole_coupling_size_MHz": 31.8, "highest_NQR_line_MHz": 16.1}, "Cl3": {"Vzz_1e21_V_per_m2": -18.8, "asymmetry": 0.62, "isotope": "35Cl", "quadrupole_coupling_size_MHz": 37.2, "highest_NQR_line_MHz": 19.8}, "Cl4": {"Vzz_1e21_V_per_m2": 13.0, "asymmetry": 0.21, "isotope": "35Cl", "quadrupole_coupling_size_MHz": 25.7, "highest_NQR_line_MHz": 12.9}, "Cl5": {"Vzz_1e21_V_per_m2": -19.1, "asymmetry": 0.62, "isotope": "35Cl", "quadrupole_coupling_size_MHz": 37.7, "highest_NQR_line_MHz": 20.0}, "Cl6": {"Vzz_1e21_V_per_m2": 13.1, "asymmetry": 0.33, "isotope": "35Cl", "quadrupole_coupling_size_MHz": 25.8, "highest_NQR_line_MHz": 13.1}, "Cl7": {"Vzz_1e21_V_per_m2": 16.4, "asymmetry": 0.26, "isotope": "35Cl", "quadrupole_coupling_size_MHz": 32.3, "highest_NQR_line_MHz": 16.3}, "Cl8": {"Vzz_1e21_V_per_m2": 16.4, "asymmetry": 0.33, "isotope": "35Cl", "quadrupole_coupling_size_MHz": 32.4, "highest_NQR_line_MHz": 16.5}}}, "ground_state": {"method": "r²SCAN+rVV10", "program": "dft", "energy_above_hull_meV_per_atom": 56, "magnetic_order": "none"}, "notes_on_the_results": {"notes": ["By Löwdin's projections, Re1's d orbitals hold 5.54 electrons, and dxy + dx²−y² − (dxz + dyz)/2 − dz² is −0.07, with z along the axis of Vzz; Re2's d orbitals hold 5.52 electrons, and dxy + dx²−y² − (dxz + dyz)/2 − dz² is −0.07, with z along the axis of Vzz. These counts move charge from anions to cations, so they compare only between sites with like neighbours, and to about 0.03 electron. A positive imbalance makes Vzz more positive, but uneven p orbitals, which aren't counted, often outweigh it."]}, "run_times": {"this_property": ["r²SCAN+rVV10 single point with electric field gradients (36 atoms, 36 k-points, 800 eV cutoff): 3.1 min on 16 vCPUs (Intel Xeon).", "r²SCAN+rVV10 single point (36 atoms, 36 k-points): 49 s on 16 vCPUs (AMD EPYC).", "Together these used 62 vCPU-minutes."]}}